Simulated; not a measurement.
{"formula": "C13H14N2O", "space_group": "P-1", "property": "relaxed structure and formation energy", "method": {"name": "r²SCAN+rVV10", "program": "dft", "known_error": "On molecular and organic crystals with hydrogen in our tests, none with a Hubbard U, it put 14 formation energies 0.1 eV per atom below their measured enthalpies, and made volumes 5% too small, on average. Its competing phases and elements may have used any of our builds. Put on one zero, their energies agreed within 0.13 meV per atom in nine of ten, but about one magnetic run in fifty ended in another state."}, "notes": ["The hull is built from a list of measured and predicted phases of these elements, in the same method. Most of those were relaxed by a learned potential and then loosely by DFT, which in a few left the potential's cell as it was.", "The formation energy leaves out zero-point energy, which matters with so much hydrogen.", "The cohesive energy is relative to free atoms, and not to free molecules.", "An organic compound can lie far above the hull and still keep, since its bonds change only over high barriers.", "The groups are judged by their atoms' distances, and leave out bonds to metals.", "A label such as C1 counts that element's sites, in the structure's order.", "The formation energy is relative to graphite, H₂ molecules, O₂ molecules and N₂ molecules.", "Our list of phases has no other structure of this formula, so none was compared."], "caution": "Some of these results are doubtful; see the notes after them.", "structure": {"cell": {"a": 6.982, "b": 7.016, "c": 12.283, "alpha": 94.24, "beta": 103.53, "gamma": 115.16}, "sites": [["C", "2i", 0.0024, 0.0438, 0.1813], ["C", "2i", 0.0032, 0.2749, 0.9119], ["C", "2i", 0.0608, 0.4006, 0.2844], ["C", "2i", 0.1033, 0.4715, 0.6261], ["C", "2i", 0.1075, 0.9461, 0.1286], ["C", "2i", 0.1182, 0.2718, 0.2258], ["C", "2i", 0.1795, 0.921, 0.4422], ["C", "2i", 0.2101, 0.0854, 0.8094], ["C", "2i", 0.213, 0.4007, 0.9027], ["C", "2i", 0.2114, 0.6341, 0.3255], ["C", "2i", 0.2687, 0.4485, 0.5778], ["C", "2i", 0.3166, 0.3046, 0.8514], ["C", "2i", 0.3334, 0.0723, 0.1162], ["H", "2i", 0.0805, 0.6513, 0.0502], ["H", "2i", 0.0582, 0.98, 0.4148], ["H", "2i", 0.1938, 0.3622, 0.4891], ["H", "2i", 0.2224, 0.9308, 0.5346], ["H", "2i", 0.2794, 0.3576, 0.2127], ["H", "2i", 0.2894, 0.0115, 0.7681], ["H", "2i", 0.2943, 0.573, 0.9341], ["H", "2i", 0.3286, 1.0187, 0.4194], ["H", "2i", 0.3405, 0.357, 0.6257], ["H", "2i", 0.3377, 0.1969, 0.067], ["H", "2i", 0.3808, 0.967, 0.0715], ["H", "2i", 0.4012, 0.6071, 0.5825], ["H", "2i", 0.4603, 0.1502, 0.1987], ["H", "2i", 0.4801, 0.3991, 0.8433], ["O", "2i", 0.3945, 0.7474, 0.3164], ["N", "2i", 0.0955, 0.7032, 0.3823], ["N", "2i", 0.1292, 0.6512, 0.6816]], "relaxed_in": "r²SCAN+rVV10", "before_relaxation": {"source": "a measured one from the Crystallography Open Database", "space_group": "P-1", "cell": {"a": 7.222, "b": 7.321, "c": 12.494, "alpha": 96.86, "beta": 100.94, "gamma": 115.8}, "sites": [["C", "2i", 0.0054, 0.0464, 0.1819], ["C", "2i", 0.0059, 0.2665, 0.911], ["C", "2i", 0.065, 0.3986, 0.2836], ["C", "2i", 0.0969, 0.4719, 0.6291], ["C", "2i", 0.1053, 0.9475, 0.1295], ["C", "2i", 0.1196, 0.2701, 0.2265], ["C", "2i", 0.1785, 0.909, 0.4389], ["C", "2i", 0.2008, 0.0758, 0.8088], ["C", "2i", 0.2087, 0.3841, 0.9015], ["C", "2i", 0.2117, 0.6247, 0.3256], ["C", "2i", 0.261, 0.4489, 0.5816], ["C", "2i", 0.3062, 0.2876, 0.8501], ["C", "2i", 0.327, 0.0655, 0.1163], ["H", "2i", 0.0586, 0.6671, 0.0543], ["H", "2i", 0.0748, 0.9552, 0.4156], ["H", "2i", 0.1975, 0.3739, 0.5047], ["H", "2i", 0.2062, 0.9186, 0.5182], ["H", "2i", 0.254, 0.343, 0.2127], ["H", "2i", 0.2674, 0.0122, 0.7738], ["H", "2i", 0.2796, 0.5277, 0.9296], ["H", "2i", 0.3086, 0.9953, 0.4216], ["H", "2i", 0.3168, 0.3735, 0.6233], ["H", "2i", 0.3321, 0.1697, 0.0753], ["H", "2i", 0.3628, 0.9707, 0.0762], ["H", "2i", 0.3747, 0.5842, 0.5859], ["H", "2i", 0.4274, 0.1313, 0.1888], ["H", "2i", 0.4434, 0.3661, 0.8436], ["O", "2i", 0.39, 0.7312, 0.3191], ["N", "2i", 0.0967, 0.694, 0.3805], ["N", "2i", 0.1245, 0.6491, 0.6841]]}}, "values": {"formation_energy_eV_per_atom": -0.115, "energy_above_hull_meV_per_atom": 156, "cohesive_energy_eV_per_atom": 4.96, "band_gap_eV": 1.95, "gap_is_direct": false, "least_direct_gap_eV": 2.07, "density_g_per_cm3": 1.37, "volume_Å3_per_atom": 8.65, "magnetic_order": "none", "covalent_groups_of_non_metals_per_formula_unit": {"C13H14N2O": 1}, "dimensions_of_bonding": 0, "is_polar": false, "nearest_neighbours_Å": {"C–H": 1.08, "C–O": 1.22, "C–N": 1.31, "C–C": 1.36}, "neighbours": {"C1 and C5": "3 C at 1.39 to 1.50 Å", "C2, C6, C8, C9 and C12": "1 H at 1.08 Å and 2 C at 1.36 to 1.44 Å (C–C–C 120 to 130°)", "C3": "2 C at 1.36 and 1.49 Å and 1 N at 1.39 Å", "C4": "2 N at 1.31 and 1.38 Å and 1 C at 1.48 Å", "C7": "3 H at 1.09 Å and 1 N at 1.45 Å", "C10": "1 O at 1.22 Å, 1 N at 1.39 Å and 1 C at 1.49 Å", "C11 and C13": "3 H at 1.09 to 1.10 Å and 1 C at 1.48 to 1.50 Å", "H1, H2, H3, H4, H5, H6, H7, H8, H9, H10, H11, H12, H13 and H14": "1 C at 1.08 to 1.10 Å", "O": "1 C at 1.22 Å", "N1": "3 C (1 at 1.38, 1 at 1.39 and 1 at 1.45 Å)", "N2": "2 C at 1.31 and 1.39 Å (106° apart)"}, "lowest_mixture_of_other_formulas": [{"formula": "C", "share_of_atoms": 0.383}, {"formula": "CH4", "space_group": "I-43m", "share_of_atoms": 0.25, "formation_energy_eV_per_atom": -0.258, "structure_is_from": "the Materials Project"}, {"formula": "NH3·H2O", "space_group": "Pbca", "share_of_atoms": 0.233, "formation_energy_eV_per_atom": -0.675}, {"formula": "NH3", "space_group": "P2_13", "share_of_atoms": 0.133, "formation_energy_eV_per_atom": -0.365, "structure_is_from": "the Materials Project"}], "energy_above_that_mixture_meV_per_atom": 156}, "measured": ["Measured at an unlisted temperature: a = 7.222 Å, b = 7.321 Å, c = 12.494 Å, α = 96.86°, β = 100.94° and γ = 115.80° (Journal of the American Chemical Society, 2010; COD 4102333). The relaxed volume is 8.7% smaller. In the measured cell, the relaxed fractional coordinates put every atom but H within 0.12 Å of its measured place, and every H within 0.30 Å. A measured place of H is often rough, above all where it was found with X-rays, which hardly see H and put it too near the atom that it is bonded to."], "notes_on_the_results": {"notes": ["DFT reaches this structure both by itself and after a learned potential has taken the relaxation's first steps. No distortion of lower symmetry was looked for, except any that an order of spins or orbitals brings, so the crystal may be unstable against one.", "Its volume ends 9% smaller than in the measured structure from which it began. The calculation leaves out thermal and zero-point expansion.", "The strongest bonds, judged by their lengths, form separate C₁₃H₁₄ON₂ groups, and the shortest contact between those is H–H at 2.06 Å. Between atoms other than H it is C–C at 3.19 Å.", "No moments survive from a start with parallel spins.", "The band gap is indirect, from the zone-boundary point k = (−0.5, 0.5, 0.5) to Γ. The least direct gap lies at Γ. Here k is in the reciprocal axes of the conventional cell.", "In our tests on crystals of molecules, so narrow a gap in r²SCAN+rVV10 was typically 25 to 40% narrower than HSE06's, which may itself be too narrow."]}, "run_times": {"relaxation_and_ground_state": ["The learned potential PET-MAD, first guess at the structure, which DFT may not use (60 atoms): 44 s on 4 vCPUs (AMD EPYC).", "r²SCAN+rVV10 single point, 2 runs (60 atoms, 18 k-points, spin-polarised): 14 to 15 s each on 16 vCPUs (AMD EPYC).", "r²SCAN+rVV10 relaxation, 4 runs (60 atoms): from 10 s (24 k-points, 2 steps) to 29 s (18 k-points, 14 steps) on 16 vCPUs (AMD EPYC), summing to 82 s.", "r²SCAN+rVV10 single point with band energies, 2 runs (60 atoms, 24 k-points): 12 s (bands at 14 k-points) and 31 s (bands at 89 k-points) on 16 vCPUs (AMD EPYC).", "Together these used 44 vCPU-minutes."]}}